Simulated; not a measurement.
{"formula": "CdZn2O3", "space_group": "Cc", "property": "dielectric response", "method": {"name": "r²SCAN perturbation theory, at 0 K", "program": "dft", "known_error": "In our tests against measurements, in r²SCAN, electronic permittivities of main-group and closed-shell compounds were typically 4% too high (65 crystals), and static ones under 20 were 4% off (85, mostly measured at room temperature)."}, "notes": ["In our tests on crystals that have gaps under 1.5 eV and no Pb or Bi, the electronic permittivity was up to 40% off.", "The indices and the reflectance, at normal incidence, hold well below the gap and above the vibrations, and the polarisability is by Clausius and Mossotti's relation. A single permittivity is a mean over directions, and the single index and the reflectance follow from the mean electronic permittivity. The principal indices are listed lowest first, and the birefringence is their spread.", "Tensors have x along a and y in the plane of a and b, and a Born tensor is that of the atom at its site's listed position, with a row for each direction of the field. An element's sites are numbered in the structure's order.", "The listed frequencies are harmonic, at Γ and transverse, with each degenerate set given once. Stability away from Γ wasn't calculated.", "The static permittivity is for a cell that keeps its shape, so it leaves out any part from a piezoelectric strain.", "The remaining notes are on the crystal's structure and ground state.", "The gap of an oxide of Zn, Cd, In or tetravalent Sn in r²SCAN is often half the real one."], "caution": "Some of these results are doubtful; see the notes after them.", "values": {"static_permittivity": 10.8, "electronic_permittivity": 5.57, "ionic_permittivity": 5.19, "refractive_index": 2.36, "principal_refractive_indices": [2.346, 2.362, 2.376], "birefringence": 0.03, "reflectance_below_the_gap": 0.164, "electronic_polarisability_Å3_per_formula_unit": 11.3, "static_permittivity_tensor": [[10.9, 0, -0.1], [0, 10.6, 0], [-0.1, 0, 10.8]], "electronic_permittivity_tensor": [[5.64, 0, 0.03], [0, 5.58, 0], [0.03, 0, 5.51]], "born_charges_e": [{"site": "Cd", "mean": 2.29, "tensor": [[2.33, -0.01, 0], [-0.01, 2.32, -0.04], [0, 0.04, 2.23]]}, {"site": "Zn1", "mean": 2.17, "tensor": [[2.17, 0.08, -0.01], [-0.08, 2.18, 0], [-0.02, 0.01, 2.17]]}, {"site": "Zn2", "mean": 2.17, "tensor": [[2.17, 0.09, 0.03], [-0.07, 2.17, -0.06], [0.04, 0.05, 2.19]]}, {"site": "O1", "mean": -2.22, "tensor": [[-2.18, 0.01, -0.01], [0.01, -2.25, 0], [0.02, 0.02, -2.22]]}, {"site": "O2", "mean": -2.22, "tensor": [[-2.25, 0.06, -0.02], [0.05, -2.19, -0.05], [-0.02, 0.01, -2.22]]}, {"site": "O3", "mean": -2.2, "tensor": [[-2.23, 0.04, 0.01], [0.03, -2.22, -0.02], [-0.02, 0, -2.15]]}], "infrared_active_frequencies_cm-1": [62, 70, 84, 92, 109, 113, 132, 140, 150, 152, 216, 218, 220, 226, 245, 355, 370, 371, 391, 399, 415, 417, 436, 447, 456, 469, 479, 479, 496, 497, 524, 534, 537], "permittivity_that_each_adds": [0.0, 0.0, 0.0, 0.03, 0.03, 0.0, 0.01, 0.01, 0.0, 0.0, 0.01, 0.02, 0.0, 0.0, 0.0, 1.59, 1.65, 1.44, 0.07, 0.04, 0.09, 0.06, 0.01, 0.04, 0.0, 0.01, 0.01, 0.0, 0.02, 0.01, 0.0, 0.0, 0.01], "other_optical_frequencies_cm-1": [], "highest_polar_longitudinal_frequency_cm-1": 543}, "structure": {"cell": {"a": 5.761, "b": 10.081, "c": 5.713, "beta": 108.58}, "sites": [["Cd", "4a", 0, 0.0876, 0], ["Zn", "4a", 0.0004, 0.4176, 0.0068], ["Zn", "4a", 0.0017, 0.2558, 0.508], ["O", "4a", 0.0987, 0.4189, 0.3716], ["O", "4a", 0.1405, 0.2671, 0.8741], ["O", "4a", 0.1429, 0.0986, 0.403]], "relaxed_in": "r²SCAN", "starting_structure": "a calculated one from the Alexandria database"}, "ground_state": {"method": "r²SCAN", "program": "dft", "energy_above_hull_meV_per_atom": 47, "magnetic_order": "none"}, "notes_on_the_results": {"notes": ["The k-mesh may be coarse for the vibrations. It wasn't refined further, since a small error in their forces would change the static permittivity by under 4%.", "The least direct gap is only 0.57 eV in r²SCAN, whose gaps are usually too narrow, so the electronic permittivity and the figures that follow from it may be too large. In our tests r²SCAN's ε∞ was 7% above measurement in GaAs, but 29% in Cu₂O, whose band edge has d states.", "Of the 5.19 that the ions add to the mean permittivity, 1.65 comes from the vibration at 370 cm⁻¹ (kinetic energy 82% O and 14% Zn), 1.59 from that at 355 cm⁻¹ (85% O) and 1.44 from that at 371 cm⁻¹ (84% O and 11% Zn). The polar vibrations' mean frequency, weighted by what each adds and taken over inverse squares, is 365 cm⁻¹. That leaves out those under 216 cm⁻¹, which together add only 0.09.", "The lowest optical vibration's kinetic energy is 67% Cd, 22% Zn and 11% O, and the highest one's 98% O."]}, "run_times": {"this_property": ["r²SCAN DFPT Γ-point phonons, permittivity and Born charges with their ground state (12 atoms, 294 k-points, further k-points of its own for the field's response): 6.1 min on 16 vCPUs (AMD EPYC)."]}}